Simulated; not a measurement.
{"formula": "Rb3Tl2PuO6", "space_group": "C2/m", "property": "relaxed structure and formation energy", "method": {"name": "r²SCAN+U (U = 1 eV on Pu)", "program": "dft", "known_error": "On 18 oxides and halides of Np and Pu in our tests, each left out of the fit of its elements' energies, it missed measured formation enthalpies by 0.04 eV per atom on average, but, partly against estimated enthalpies, it put some halides 0.05 to 0.27 too low."}, "notes": ["A learned potential took the relaxation's first steps, and DFT finished it. No distortion of lower symmetry was looked for, except any that an order of spins or orbitals brings, so the crystal may be unstable against one.", "The values with spin–orbit coupling rest on a further run, with no atom moved and the spins started along c. All the others leave it out.", "The hull is built from a list of measured and predicted phases of these elements, in the same method. Most of those were relaxed by a learned potential and then loosely by DFT, which in a few left the potential's cell as it was.", "The energies of the metals with a U, and of O₂, F₂ and Cl₂, each have a shift that is fitted to measured formation enthalpies.", "The density takes Pu's mass number as 244.", "A label such as Rb1 counts that element's sites, in the structure's order.", "The formation energy is relative to bcc Rb, hcp Tl, Pu's fitted energy and O₂'s fitted energy.", "Our list of phases has no other structure of this formula, so none was compared.", "The moments on plutonium are the spins alone, without the orbital moment, which opposes the spin and is usually as large or larger. The real moments on plutonium, and their order, may be quite different, or they may vanish.", "Plutonium has no stable isotope, so this crystal is radioactive.", "Its gap is called direct or indirect in the zone of the magnetic cell, which is twice as large as the crystal's primitive cell and folds its bands.", "The formation energy isn't corrected for spin–orbit coupling.", "In our tests on NpO₂ and PuO₂, the gap in r²SCAN+U was 0.9 to 1.4 eV too narrow (against the measured gaps in McCleskey et al., J. Appl. Phys. 113, 013515, 2013).", "With spin–orbit coupling a gap in r²SCAN+U is usually too narrow, so it needn't be nearer the real one than the gap without.", "r²SCAN+U can choose the wrong magnetic order, or give one to a crystal that really has none."], "caution": "Some of these results are doubtful; see the notes after them.", "values": {"formation_energy_eV_per_atom": -1.774, "energy_above_hull_meV_per_atom": 80, "band_gap_eV": 2.11, "gap_is_direct": false, "least_direct_gap_eV": 2.13, "density_g_per_cm3": 6.93, "volume_Å3_per_atom": 20.08, "magnetic_order": "antiferromagnetic", "kind_of_order_is_decided_in_this_method": false, "net_moment_μB_per_formula_unit": 0.0, "band_gap_with_spin_orbit_eV": 1.86, "dimensions_of_bonding": 3, "is_polar": false, "nearest_neighbours_Å": {"Pu–O": 1.92, "Tl–O": 2.55, "Rb–O": 2.78}, "neighbours": {"Rb1": "4 O at 2.80 Å [RbO₄, flat, with angles of 64, 116 and 180°]", "Rb2": "6 O (2 at 2.78, 2 at 2.86 and 2 at 3.15 Å)", "Tl": "6 O (2 at 2.55, 2 at 2.98 and 2 at 3.04 Å, the nearest two 70° apart)", "Pu": "6 O (2 at 1.92 and 4 at 2.08 Å) [PuO₆ octahedron]", "O1": "1 Pu at 1.92 Å, 2 Rb at 2.78 Å and 2 Tl at 3.04 Å", "O2": "1 Pu at 2.08 Å, 2 Tl at 2.55 and 2.98 Å and 3 Rb (1 at 2.80, 1 at 2.86 and 1 at 3.15 Å)"}, "shortest_distances_of_other_pairs_Å": {"Rb–Rb": 3.57, "Tl–Pu": 3.58, "Rb–Tl": 3.68, "Rb–Pu": 3.82, "Tl–Tl": 3.87}, "lowest_mixture_of_other_formulas": [{"formula": "Rb2PuO4", "space_group": "I4/mmm", "share_of_atoms": 0.583, "formation_energy_eV_per_atom": -2.441, "structure_is_from": "the Materials Project"}, {"formula": "Rb2Tl12O7", "space_group": "P-3", "share_of_atoms": 0.175, "formation_energy_eV_per_atom": -0.837, "structure_is_by_analogy": true}, {"formula": "RbTlO2", "space_group": "R-3m", "share_of_atoms": 0.167, "formation_energy_eV_per_atom": -1.194, "structure_is_from": "the Materials Project"}, {"formula": "RbTlO", "space_group": "C2/m", "share_of_atoms": 0.075, "formation_energy_eV_per_atom": -1.128, "structure_is_from": "the Materials Project"}], "energy_above_that_mixture_meV_per_atom": 80}, "structure": {"cell": {"a": 7.053, "b": 11.121, "c": 6.638, "beta": 112.21}, "sites": [["Rb", "2a", 0, 0, 0], ["Rb", "4g", 0, 0.3212, 0], ["Tl", "4h", 0, 0.1781, 0.5], ["Pu", "2d", 0, 0.5, 0.5], ["O", "4i", 0.3497, 0, 0.6879], ["O", "8j", 0.1881, 0.3661, 0.6932]], "relaxed_in": "r²SCAN+U (U = 1 eV on Pu)", "before_relaxation": {"source": "a calculated one from the Alexandria database", "space_group": "C2/m", "cell": {"a": 7.037, "b": 11.354, "c": 6.736, "beta": 111.68}, "sites": [["Rb", "2a", 0, 0, 0], ["Rb", "4g", 0, 0.3266, 0], ["Tl", "4h", 0, 0.177, 0.5], ["Pu", "2d", 0, 0.5, 0.5], ["O", "4i", 0.3395, 0, 0.686], ["O", "8j", 0.1866, 0.3697, 0.6923]]}}, "notes_on_the_results": {"notes": ["The lowest orders that were compared lie within 1 meV per magnetic atom of each other, so in this method the crystal would order only below about 10 K, if at all, unless other pairs of spins couple more strongly.", "Through its 6 O, Tl shares edges with 3 Tl and 3 Pu. Through its 6 O, Pu shares edges with 6 Tl. That count leaves out Rb.", "The magnetic order is undecided, since the lowest states are too close to rank with confidence.", "Occupations of the f shells' natural orbitals, out of 1 for each spin, with U = 1 eV on Pu: Pu, majority 0.99, 0.57, 0.50, 0.46, 0.25, 0.23, 0.21 and minority 0.44, 0.31, 0.30, 0.21, 0.20, 0.18, 0.00. These 5f orbitals are found without spin–orbit coupling, which would mix them, so the real states are combinations of them.", "The electrons with a U may settle in several states, and this is the lowest that a search found in this cell."]}, "run_times": {"relaxation_and_ground_state": ["The learned potential PET-OMat, first guess at the structure, which DFT may not use (12 atoms): 12 s on 4 vCPUs (AMD EPYC).", "r²SCAN+U single point, 12 runs: from 6 s (12 atoms, 36 k-points, light settings) to 27 s (24 atoms, 18 k-points, spin-polarised, light settings) on 4 vCPUs (AMD EPYC), summing to 3.5 min.", "r²SCAN+U single point, 5 runs (spin-polarised): from 11 s (24 atoms, 18 k-points, light settings) to 35 s (24 atoms, 90 k-points) on 16 vCPUs, summing to 98 s.", "r²SCAN+U search for the lowest filling of the orbitals, 2 runs (spin-polarised, light settings): 19 s (24 atoms, 8 k-points) and 56 s (12 atoms, 18 k-points) on 4 vCPUs (AMD EPYC).", "r²SCAN+U relaxation (12 atoms, 36 k-points, spin-polarised, 9 steps): 74 s on 16 vCPUs (Intel Xeon).", "r²SCAN+U single point with band energies, 3 runs (24 atoms, spin-polarised): from 15 s (20 k-points, bands at 11 k-points) to 88 s (90 k-points, bands at 81 k-points) on 16 vCPUs, summing to 2.5 min.", "r²SCAN+U+SOC single point with band energies, 2 runs (24 atoms, 20 k-points): 85 s (bands at 11 k-points) and 15 min (with a search for the band edges over many further k-points) on 16 vCPUs (AMD EPYC).", "Together these used 6.3 vCPU-hours."]}}